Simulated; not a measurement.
{"formula": "PbCO3", "space_group": "Pnma", "property": "point defect", "of": {"defect": "Li on Pb's site"}, "method": {"name": "r²SCAN supercell at one k-point, searched from several starting structures in PBEsol, corrected for its size, and set against HSE06's band edges", "program": "VASP 6.6.1, with our DFT code for the band edges and the permittivity, and pydefect 0.10.1 for the correction", "known_error": "Twenty-four acceptors' levels were 0.26 eV from measured ones on average, and mostly too deep, and localised holes were up to 0.8 eV too deep; formation energies were 0.5 eV off for Schottky and Frenkel pairs, nearly all in halides, and a like calculation of neutral oxygen vacancies was 0.8 eV off."}, "notes": ["Charges from +1 to −1 were calculated, in a supercell of 80 atoms whose images lie 10.5 Å apart. There, at one mean-value k-point, away from Γ, VASP relaxed ten defect structures with PBEsol, and then, with r²SCAN, the best at each charge that the defect held. A relaxation stops, often at its first step in the second functional, once it is predicted to gain under 4 meV more in the first or 8 meV in the second, and that gain is counted. One that runs out of steps may have up to 50 meV left. The size correction (after Kumagai and Oba) uses a static permittivity of 20 to 34 by axis.", "Only the nearest neighbours are listed, so longer bonds may be left out. In such a compound of Pb, HSE06's gap may be too wide as well as too narrow, and the levels' depths err with it. The edges' error also passes into the formation energies of charged states, and of those with a shallow or localised carrier.", "The remaining notes are on the crystal's structure and ground state.", "The gap in r²SCAN is typically 20 to 30% too narrow, by our tests.", "With spin–orbit coupling a gap in r²SCAN is usually too narrow, so it needn't be nearer the real one than the gap without."], "caution": "Some of these results are doubtful; see the notes after them.", "values": {"host_band_gap_eV": 4.63, "stable_charges": [0, -1], "further_charges_may_be_stable": true, "transition_levels": [{"charges": "0/-1", "above_valence_band_eV": 1.3, "below_conduction_band_eV": 3.33, "kind": "hole localised at the defect"}], "formation_energy_with_fermi_level_at_valence_band_top_eV": {"0": 1.43, "-1": 2.73}, "formation_energy_with_fermi_level_in_mid_gap_eV": 0.42, "growth_for_these_energies": {"favours_the_defect": "most", "chemical_potentials_from_elements_at_0_K_eV": {"Li": -3.47, "Pb": -2.27}, "in_equilibrium_with": ["O₂ gas at 1000 K and 1 bar", "solid CO₂ from the Materials Project", "solid Li₂CO₃ from the Materials Project"]}, "unpaired_electrons": {"0": 1, "-1": 0}, "capture_of_a_carrier": {"charge_before": 0, "captures": "electron", "zero_phonon_line_eV": 3.33, "relaxation_energy_eV": 1.32, "mean_phonon_energy_meV": 61, "huang_rhys_factor": null, "classical_barrier_to_nonradiative_capture_eV": 0.76, "emission_peak_if_radiative_eV": 2.01, "emission_width_at_300_K_eV": 0.74}}, "structure": {"cell": {"a": 6.094, "b": 5.189, "c": 8.529}, "sites": [["Pb", "4c", 0.2459, 0.25, 0.0831], ["C", "4c", 0.0886, 0.25, 0.7397], ["O", "4c", 0.097, 0.25, 0.5888], ["O", "8d", 0.0906, 0.0351, 0.8155]], "relaxed_in": "r²SCAN", "starting_structure": "a calculated one from the Materials Project"}, "ground_state": {"method": "r²SCAN", "program": "our DFT code", "energy_above_hull_meV_per_atom": 0, "magnetic_order": "none"}, "notes_on_the_results": {"notes": ["Aligned by the mean electrostatic potential, HSE06's valence-band top lies 0.52 eV below r²SCAN's, and its conduction-band bottom 0.30 eV above r²SCAN's, whose gap is 3.81 eV with the supercell's settings. These values leave out spin–orbit coupling, which narrows the ground state's gap by 0.27 eV. Unless it is said below, a deep level stays put while those edges move, so its depth changes by that edge's shift.", "At the level (0/−1) the hole is localised on and around one O (one with 1 C and 1 Pb neighbours). Its energy is taken from the orbital that it empties, in the distorted cell with that orbital filled, since r²SCAN would spread it out, and moves with the valence-band top from r²SCAN to HSE06. It isn't known whether the defect can turn positive, since no starting structure put a second hole into the first one's distortion.", "At a charge of −1, it has 4 O at 1.98 to 2.80 Å and 2 C at 2.73 to 2.76 Å, where Pb had 9 O at 2.59 to 2.77 Å and 3 C at 3.09 Å (of which 1 C is now 3.91 Å away and 5 O are now 2.89 to 3.62 Å away), and lies 0.9 Å off the site. At a charge of 0 the defect has the localised hole. 47% of its orbital is on one O, with 50% in all on two more O nearby. The first O's bond to C, of 1.28 Å, hardly changes, and its bond to Pb, of 2.52 Å, lengthens by 0.27 Å. The O moves 0.20 Å relative to those neighbours.", "At a charge of 0 the defect can capture an electron from the conduction-band bottom, which frees 3.33 eV. The atoms then move, by 6.5 amu^½ Å in mass-weighted distance, and give 1.32 eV to phonons, so the emission peaks at 2.01 eV. Of that relaxation, 0.43 eV is the correction for the cell's size, mostly for the ions' polarisation beyond it. The motion and its forces are only those within the cell. By the forces that set off that motion, the phonons' mean energy is 61 meV, and so the Huang–Rhys factor is 22. That makes the band 0.67 eV wide at half its height in the cold, and 0.74 eV at 300 K. The two states' parabolas cross 0.76 eV up, which is the classical barrier to capture without light. Any error in HSE06's gap passes into these energies. Stiff modes rule the phonons' mean energy, and far softer ones the atoms' motion, so that Huang–Rhys factor can't be trusted. The electron is taken from its band's edge, though by this method it first traps itself in this crystal, by perhaps 0.20 eV, which would lower the zero-phonon line by as much. In our tests in GaN, this method's emission peaks were 0.15 to 0.9 eV too low.", "These further numbers aren't settled. A state at a charge of +1 isn't counted, since this method can't put a further, loosely held hole on the same footing as the trapped first one. If it is counted, then by r²SCAN's own states, at +1, 0 and −1, without the trapped one, (+1/−1) lies 0.66 eV above the valence-band top.", "By this method a hole also traps itself in the perfect crystal, by 0.83 eV, so no more than the rest of its depth binds it to the defect.", "O₂ is taken as no richer than at 1000 K and 1 bar, and all else is at 0 K. With the Fermi level less than 1.90 eV below the conduction-band bottom its energy is below zero, so it would form until it had pushed the Fermi level back.", "The remaining notes are on the crystal's structure and ground state.", "The crystal's relaxation began in space group P2_1/c with 20 atoms in the primitive cell, and ended within 0.03 Å of the higher symmetry of space group Pnma."]}, "run_times": {"this_property": ["Our DFT code, r²SCAN single point, 2 runs (20 atoms): 13 s (36 k-points) and 24 s (144 k-points) on 4 vCPUs (AMD EPYC).", "Our DFT code, HSE06 single point with band energies (20 atoms, 24 k-points, bands at 1 k-point): 44 s on 16 vCPUs (AMD EPYC).", "Our DFT code, r²SCAN single point with band energies (20 atoms, 90 k-points, bands at 4 k-points): 19 s on 4 vCPUs (AMD EPYC).", "Our DFT code, r²SCAN DFPT Γ-point phonons, permittivity and Born charges with their ground state (20 atoms, 36 k-points, further k-points of its own for the field's response): 36 s on 16 vCPUs (AMD EPYC).", "pydefect, finite-size charge corrections, 20 runs: 2 to 4 s each on 4 vCPUs, summing to 50 s.", "Its runs, timed or not, include those on the perfect crystal, and any on an element, but not those behind its hull of competing phases."]}}